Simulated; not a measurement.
{"formula": "NbPS", "space_group": "Immm", "property": "band gap", "method": {"name": "HSE06, without phonons or spin–orbit coupling", "program": "dft", "known_error": "In our tests HSE06 closed several narrow gaps, of up to 0.3 eV, and an optical one of 0.75 eV. A zero can also be false where the real crystal has a lower symmetry."}, "notes": ["The calculation keeps the crystal's symmetry, so it could miss a gap that needs orbitals or charges to order, or atoms to pair."], "structure": {"cell": {"a": 3.494, "b": 4.716, "c": 11.91}, "sites": [["Nb", "4i", 0, 0, 0.3774], ["P", "4g", 0, 0.2377, 0], ["S", "4j", 0.5, 0, 0.2136]], "relaxed_in": "r²SCAN", "starting_structure": "a measured one from the Crystallography Open Database"}, "values": {"band_gap_eV": 0.0}, "measured": ["Measured: band gap 0 eV (a metal, no gap)."], "ground_state": {"method": "r²SCAN", "program": "dft", "energy_above_hull_meV_per_atom": 42, "band_gap_eV": 0.0, "magnetic_order": "none"}, "run_times": {"this_property": ["HSE06 single point with band energies (6 atoms, 243 k-points, bands at 6 k-points): 1.8 min on 16 vCPUs (AMD EPYC).", "HSE06 single point (6 atoms, 243 k-points): 27 s on 16 vCPUs (AMD EPYC).", "Together these used 37 vCPU-minutes."]}}